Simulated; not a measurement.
{"formula": "BaZrO3", "space_group": "R-3c", "property": "point defect", "of": {"defect": "Cl on O's site"}, "method": {"name": "r²SCAN supercell at one k-point, searched from several starting structures in PBEsol, relaxed in VASP, given its energies by single points in our DFT code, corrected for its size, and set against HSE06's band edges", "program": "VASP 6.6.1 for the supercells' structures, with our DFT code for their energies, our DFT code for the band edges and the permittivity, and pydefect 0.10.1 for the correction", "known_error": "Twenty donors' levels were 0.15 eV from measured ones on average, but the seven deeper than 0.1 eV were 0.4 off and the worst 1.4; formation energies were 0.5 eV off for Schottky and Frenkel pairs, nearly all in halides, and a like calculation of neutral oxygen vacancies was 0.8 eV off. All those tests but the oxygen vacancies' had VASP's energies for the supercells, and not our DFT code's. The cells weren't relaxed again in our DFT code, which would usually change the energies only slightly."}, "notes": ["Charges from +1 to −1 were calculated, in a supercell of 60 atoms whose images lie 10.3 Å apart. There, at one mean-value k-point, away from Γ, VASP relaxed nine defect structures with PBEsol, and then, with r²SCAN, the best at each charge that the defect held. A relaxation stops, often at its first step in the second functional, once it is predicted to gain under 4 meV more in the first or 8 meV in the second, and that gain is counted. One that runs out of steps may have up to 50 meV left. The size correction (after Kumagai and Oba) uses a static permittivity of 53 to 54 by axis.", "The remaining notes are on the crystal's structure and ground state.", "The gap in r²SCAN is typically 20 to 30% too narrow, by our tests."], "caution": "Some of these results are doubtful; see the notes after them.", "values": {"host_band_gap_eV": 4.7, "stable_charges": [1, 0], "further_charges_may_be_stable": true, "transition_levels": [{"charges": "+1/0", "above_valence_band_eV": 4.7, "below_conduction_band_eV": 0.0, "kind": "shallow donor"}], "formation_energy_with_fermi_level_at_valence_band_top_eV": {"+1": -1.5, "0": 3.19}, "formation_energy_with_fermi_level_in_mid_gap_eV": 0.85, "growth_for_these_energies": {"favours_the_defect": "most", "chemical_potentials_from_elements_at_0_K_eV": {"Cl": -3.76, "O": -5.42}, "in_equilibrium_with": ["solid BaCl₂ from the Materials Project", "solid ZrO (structure by analogy)"]}}, "structure": {"cell": {"a": 5.947, "c": 14.564}, "sites": [["Ba", "6a", 0, 0, 0.25], ["Zr", "6b", 0, 0, 0], ["O", "18e", 0.4921, 0, 0.25]], "relaxed_in": "r²SCAN", "starting_structure": "a calculated one from the Open Quantum Materials Database"}, "ground_state": {"method": "r²SCAN", "program": "our DFT code", "energy_above_hull_meV_per_atom": 0, "magnetic_order": "none"}, "notes_on_the_results": {"notes": ["Aligned by the mean electrostatic potential, HSE06's valence-band top lies 0.72 eV below r²SCAN's, and its conduction-band bottom 0.29 eV above r²SCAN's, whose gap is 3.69 eV with the supercell's settings. Unless it is said below, a deep level stays put while those edges move, so its depth changes by that edge's shift.", "The formation energies and levels are from single points in our DFT code with r²SCAN, at the same k-point, on the structures that VASP relaxed: the perfect cell's and the defect's at a charge of +1. The elements' energies are our DFT code's too, as the chemical potentials are. The structures, the spins, the orbitals that decide which states count and the band masses are VASP's. So are r²SCAN's own gap and band edges above.", "The level (+1/0) is shallow: no deeper state of its electron was found by a search that began in PBEsol, and a hydrogen-like model with a calculated band mass of 0.67 free-electron masses binds it by under 0.01 eV.", "At a charge of +1, it has 2 Zr at 2.44 Å and 4 Ba at 2.96 to 3.26 Å, where O had 2 Zr at 2.10 Å and 4 Ba at 2.93 to 3.02 Å.", "At a charge of −1 the extra electrons spread widely from each of the search's usual starting structures that settled in PBEsol, whose conduction band lies too low. So three distorted starting structures were relaxed again at a k-point where that band lies 0.17 eV higher. None gave a settled structure with those electrons localised in the gap. A DX centre isn't ruled out.", "Cl₂ and O₂ are taken as no richer than at 1000 K and 1 bar, and all else is at 0 K. With the Fermi level less than 1.50 eV above the valence-band top its energy is below zero, so it would form until it had pushed the Fermi level back. The supercell's shape and volume were held, and the strain around this Cl reaches its images, so the formation energies may be too high or too low.", "Only the nearest neighbours are listed, so longer bonds may be left out. HSE06 often makes so wide a gap too narrow, by a few tenths of an eV or, in the widest, by over 2 eV, so levels may lie further from one edge or both than is given, and one just inside the true gap may be missed. The edges' error also passes into the formation energies of charged states, and of those with a shallow or localised carrier.", "The remaining notes are on the crystal's structure and ground state.", "The crystal's structure is within 0.1 Å of space group Pm-3m."]}, "run_times": {"this_property": ["Our DFT code, r²SCAN single point, 2 runs (10 atoms): 6 s (4×4×4 k-mesh) and 10 s (7×7×7 k-mesh) on 4 vCPUs (AMD EPYC).", "Our DFT code, HSE06 single point (10 atoms, 50 k-points): 11 s on 16 vCPUs (AMD EPYC).", "Our DFT code, r²SCAN single point with band energies (10 atoms, 5×5×5 k-mesh, bands at 4 k-points): 7 s on 4 vCPUs (AMD EPYC).", "Our DFT code, r²SCAN DFPT Γ-point phonons, permittivity and Born charges with their ground state (10 atoms, 4×4×4 k-mesh, further k-points of its own for the field's response): 14 s on 16 vCPUs (AMD EPYC).", "pydefect, finite-size charge corrections, 9 runs: 2 to 3 s each on 4 vCPUs (AMD EPYC), summing to 20 s.", "Our DFT code, r²SCAN single point, 2 runs (60 atoms, 1 k-point): 11 s and 21 s (charged cell) on 4 vCPUs (Intel Xeon).", "Its runs, timed or not, include those on the perfect crystal, and any on an element, but not those behind its hull of competing phases."]}}